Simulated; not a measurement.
{"step": "Al(CH3)2Cl* → Al(CH3)2* + Cl*", "face": "CoAl(110)", "about": "Part of a network of reactions for the thermal atomic layer deposition of CoAl on itself. The slab was cut from the crystal at rev-vdW-DF2's lattice (a = 2.839 Å), and is 6.2 Å thick, with its lowest 50% of atoms held and Al and Co outermost. It's the face that NiAl and RhAl have lowest in rev-vdW-DF2, and its surface energy is 5% above that of CoAl's own lowest, (210), at the middle of the film's range of chemical potentials. In rev-vdW-DF2's tests of this slab with Cl, CO and an adatom, a finer k-mesh than the energies' moved an energy of adsorption by up to 0.02 eV (0.8%), a wider cell (where the site was the same) by 0.006 eV (0.3%), and more held layers by 0.04 eV (1.9%), where the percentages are of those energies' mean size. The clean slab has no moment in rev-vdW-DF2, but r²SCAN+rVV10 has a magnetic state that is 41 meV an atom lower, which isn't used.", "method": "Plane-wave PAW DFT in our DFT code. rev-vdW-DF2 made the structures and vibrations, from starts that learned potentials proposed, and r²SCAN+rVV10, optB88-vdW and RPBE are single points on those structures. optB88-vdW is close kin to rev-vdW-DF2, so their agreement shows little, and RPBE has no dispersion, so it binds large fragments too weakly. A star marks what is adsorbed. Each fragment is alone in its cell on a clean face, where a film that grows is crowded and rough. Energies are electronic, with no zero-point energy unless they say so. The slab is Al32Co32, with its lowest 32 atoms held, in a cell of 0.91 nm² by 22.5 Å, with a dipole correction. Its k-mesh is 2×2 shifted for structures and 3×3 shifted for energies, which are extrapolated from a Gaussian smearing of 0.2 eV. Each energy had a search for lower electronic states. rev-vdW-DF2's also tested for a magnet, and the other methods have spin only where it found one. Wavenumbers are with the slab held still, so by the reduced mass the stretch of a bond to one of its atoms is too low, by up to about half where that atom is much the lighter. Reactants and products are each at their lowest found, and apart, from runs that aren't among those timed here. For a metal complex that any cycle doses, a whole silane, H2, O2, O3 and N2O, that is only among the forms in which it lands from the gas. Free molecules and solids were relaxed in rev-vdW-DF2 too, in cells and meshes of their own, and each method has one cutoff for them and the slab. Atoms count as bonded within 1.22 times the sum of their covalent radii plus 0.1 Å, and hollows of different stacking aren't told apart.", "search": "The learned potential PET-MAD began 18 scans and 40 guesses with the bonds half made, and refined the lowest, which it also tried at 24 other places. Another learned potential climbed from 32 copies of the lowest tops. DFT tried 1 of the lowest paths, and a lower one may exist. Moves between sites and conformers are taken to be faster than the step. One calculator jumped between all these structures, which is the likely cause of any warning on its trajectory's energy.", "known_errors": ["Against 15 barriers of small molecules on Ru, Rh, Ir and NiAl, derived from measurements (three are those of functionals that match molecular beams, one of them RPBE), the mean absolute error was 0.41 eV (46% of the mean size) in rev-vdW-DF2, 0.50 (55%) in r²SCAN+rVV10, 0.35 (39%) in optB88-vdW and 0.16 (18%) in RPBE. On average rev-vdW-DF2 put the 7 from the gas 0.56 eV (77%) too low, the 5 splittings on the surface 0.29 eV (31%) too low and the 3 recombinations 0.28 eV (22%) too high. In rev-vdW-DF2, 29 differences between them of over 0.2 eV (0.87 on average) were 58% off, and 86% had the right sign. So rev-vdW-DF2 missed our pass mark (0.2 eV and 25%, with differences under 50% off and 85% right in sign). RPBE met it. Trends between faces are barely tested. No measured case had a halogen, a precursor or a large ligand, or was on Mo or a silicide.", "In all 26 whole reactions that were checked against tabulated enthalpies (of metal halides, carbonyls and RuO₄), all four methods put the way from the gaseous precursor to the film too far uphill, by a mean 1.6 to 1.9 eV a molecule (47% to 57% of the mean size). Their spread doesn't show this error, and how it's shared among the steps is unknown.", "A random 162 steps were searched again on PET-MAD alone, about three times as hard and from another seed. In rev-vdW-DF2 its top was over 0.1 eV lower (about 14% of a typical barrier) in 24, and that much higher in 11. Only 10 of the lower ones were converged saddles that lead to the products, and those were at most 0.5 eV lower.", "As a test of the program alone, VASP made r²SCAN+rVV10 single points on the same structures for 1099 steps of smaller fragments without spin. Its barriers differed from our DFT code's by a mean 0.004 eV (0.6% of their mean size), and by at most 0.03."], "outcome": "In DFT a rough band between a minimum of the reactants and one of the products showed no saddle above both, so the top is the highest minimum on it.", "top_above_the_reactants_eV": {"rev-vdW-DF2": 0.0, "r²SCAN+rVV10": 0.0, "optB88-vdW": 0.0, "RPBE": 0.0, "range": "0.00 eV, of values near zero (0.00 eV without RPBE)"}, "top_above_the_free_molecule_eV": {"rev-vdW-DF2": -1.55, "r²SCAN+rVV10": -1.72, "optB88-vdW": -1.54, "RPBE": -0.54, "range": "1.18 eV, 88% of their mean size (0.18 eV without RPBE)", "signs": "agree"}, "reaction_energy_eV": {"rev-vdW-DF2": -0.2, "r²SCAN+rVV10": -0.26, "optB88-vdW": -0.14, "RPBE": -0.19, "range": "0.12 eV, 61% of their mean size (0.12 eV without RPBE)", "signs": "agree"}, "rates": {"about": "By transition-state theory, at kT/h over the highest in free energy of the top and the two sides, with no tunnelling, diffusion or count of equivalent paths. Where two fragments meet, a constant is per site, and is to be multiplied by both coverages. The adsorbate's atoms vibrate harmonically on a rigid slab, with imaginary modes and those under 50 cm⁻¹ raised to that, which understates the entropy of what is loosely bound.", "°C": [200, 300, 400], "forward": "In every method its free energy only falls, so it's at the theory's ceiling of kT/h, about 1e13 per s.", "backward": {"rev-vdW-DF2_zero_point_change_to_the_top_eV": 0.01, "rev-vdW-DF2_prefactor_over_the_top_at_300_°C_per_s": "6.9e+12", "log10_rate_constant_per_s": {"rev-vdW-DF2": [10.4, 10.8, 11.2], "r²SCAN+rVV10": [9.7, 10.3, 10.7], "optB88-vdW": [11.0, 11.3, 11.6], "RPBE": [10.5, 10.9, 11.3], "range": [1.3, 1.0, 0.9], "range_without_RPBE": [1.3, 1.0, 0.9]}}, "from_the_gas": {"about": "Of an ideal gas that is trapped at every collision, and then either leaves or takes this step, on 15 sites a nm².", "collisions_per_site_and_s_at_10_Pa": [8400.0, 7600.0, 7000.0], "log10_chance_per_collision": {"rev-vdW-DF2": [0.0, 0.0, 0.0], "r²SCAN+rVV10": [0.0, 0.0, 0.0], "optB88-vdW": [0.0, 0.0, 0.0], "RPBE": [-0.1, -0.3, -0.6], "range": [0.1, 0.3, 0.6], "range_without_RPBE": [0.0, 0.0, 0.0]}}}, "in_rev-vdW-DF2": {"apart": {"Al(CH3)2Cl*": "Al to 2 Al and 2 Co; Cl to 1 Co", "Al(CH3)2*": "Al to 2 Al and 2 Co", "Cl*": "Cl to 1 Al and 2 Co"}, "along_the_path": {"before": {"eV_against_the_top_on_the_structures_mesh": 0.0, "parting_Al1–Cl10_Å": 2.4, "bonded": "Al to 2 Al and 2 Co; Cl to 1 Co"}, "top": {"eV_against_the_top_on_the_structures_mesh": 0.0, "parting_Al1–Cl10_Å": 2.4, "bonded": "Al to 2 Al and 2 Co; Cl to 1 Co"}, "after": {"eV_against_the_top_on_the_structures_mesh": -0.21, "parting_Al1–Cl10_Å": 3.38, "bonded": "Al to 2 Al and 2 Co; Cl to 1 Al and 2 Co"}}, "at_the_top": {"bonds_to_the_slab_Å": {"Al1–Co(s)": [2.53, 2.93], "Al1–Al(s)": [3.0, 3.07], "Cl10–Co(s)": [2.3]}, "own_bonds_Å": {"Al1–C2": 1.99, "Al1–C6": 1.99, "Al1–Cl10": 2.4}, "bader_charge_e": -0.03, "bader_charges_e": {"Al1": 2.1, "C2": -0.7, "C6": -0.69, "Cl10": -0.69}, "work_function_eV": {"clean": 5.0, "with_it": 5.11}, "d_band_centre_of_the_bonded_atoms_when_clean_eV": -0.72, "largest_move_of_a_slab_atom_Å": 0.15, "wavenumbers_cm-1": "31 33 56 110 117 120 133 147 152 181 220 248 539 557 608 637 648 689 1153 1164 1381 1383 1388 1392 2912 2913 2986 2992 2994 2996", "structure_Å": "Al1 0.00 0.00 2.17; C2 1.29 -1.18 3.12; H3 0.89 -2.20 3.20; H4 2.30 -1.25 2.69; H5 1.41 -0.77 4.14; C6 -1.61 0.56 3.19; H7 -2.18 1.40 2.76; H8 -2.30 -0.29 3.29; H9 -1.28 0.86 4.20; Cl10 1.27 2.04 2.18; Al(s) -1.45 1.55 -0.05; Al(s) 1.86 -0.80 -0.04; Co(s) 1.06 1.58 -0.06; Co(s) -0.60 -0.77 -0.16"}}, "doubts": ["Some of these results are doubtful; see the notes after them."], "notes_on_the_results": {"doubts": ["On PET-MAD the molecule broke as it landed in 31 of 112 tries, so it probably also has a faster way to split than this one."]}, "run_times": ["a search for a fragment's poses with the learned potential PET-MAD (74 atoms): 1,308 s on 16 vCPUs (AMD EPYC).", "a search for a step's saddles with the learned potential PET-MAD (74 atoms): 1,664 s on 16 vCPUs (AMD EPYC).", "rev-vdW-DF2 search for a saddle and its ends in our DFT code, with the learned potential PET-MAD choosing the steps (74 atoms): 538 s on 16 vCPUs (AMD EPYC).", "rev-vdW-DF2 relaxation of a slab in our DFT code (64 atoms): 17 s on 16 vCPUs (AMD EPYC).", "rev-vdW-DF2 single point on a slab in our DFT code, with a search for lower electronic states, 3 runs (64 to 74 atoms): 11 to 450 s each on 16 vCPUs (AMD EPYC, Intel Xeon).", "r²SCAN+rVV10 single point on a slab in our DFT code, with a search for lower electronic states, 2 runs (64 to 74 atoms): 62 to 144 s each on 16 vCPUs (AMD EPYC).", "optB88-vdW single point on a slab in our DFT code, with a search for lower electronic states, 2 runs (64 to 74 atoms): 23 to 34 s each on 16 vCPUs (AMD EPYC).", "RPBE single point on a slab in our DFT code, with a search for lower electronic states, 2 runs (64 to 74 atoms): 15 to 34 s each on 16 vCPUs (AMD EPYC).", "searches for saddles and their ends with a learned potential, and not DFT (74 atoms): 27 s on one shared H100.", "rev-vdW-DF2 force constants of an adsorbate by finite differences in our DFT code, 2 runs (74 atoms): 258 to 364 s each on 16 vCPUs (AMD EPYC)."]}